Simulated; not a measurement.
{"formula": "CaInAl", "space_group": "P-6m2", "property": "optical response and colour of a metal", "method": {"name": "r²SCAN", "program": "dft", "known_error": "In our tests on 21 metals, its reflectance near 633 nm missed the measured one by 4 percentage points in the median, but by 19 to 28 in copper, TiN and AuAl₂, and in an earlier test by 38 in VN."}, "notes": ["The spectrum is that of independent particles, without local fields or spin–orbit coupling. The free electrons' damping isn't calculated, but taken as 0.1 eV. The transitions between bands are smeared by 0.1 eV, and their lifetimes, which would smooth peaks and dips, are left out.", "A reflectance is a flat surface's at normal incidence, and the colour is that of its mirror reflection in daylight. They and ε are means over polarisations. The film is free-standing and has that mean ε, and the sunlight is AM1.5G. The sphere is far smaller than the wavelength, and a value for a range is a mean over photon energy. The dip is the lowest clear local minimum from 390 to 750 nm, and its place is only rough.", "The lowest plasmon is taken as the first energy at which ε₁ rises through zero with an ε₂ under 2, or under 5 if that zero is sharp. The strongest peak of energy loss can lie far higher. Over 8 eV ε₁ often grazes zero, so the plasmon can be many eV wide, and another zero could have counted. Its energy hasn't been tested against measurement."], "values": {"unscreened_plasma_energy_of_free_electrons_eV": 5.64, "least_unscreened_plasma_energy_over_polarisations_eV": 4.93, "polarisation_of_plasmon_and_onset": "along c", "lowest_plasmon_eV": 12.24, "interband_onset_eV": null, "reflectance_percent": {"450 nm": 51, "550 nm": 63, "633 nm": 68, "650 nm": 68}, "permittivity_at_633_nm": {"ε1": -8.0, "ε2": 27}, "dip_in_reflectance": {"wavelength_nm": 430, "reflectance_percent": 50}, "interband_ε2": {"0.5 eV": 41, "0.75 eV": 8.4, "1 eV": 4.1, "1.25 eV": 6.3, "1.5 eV": 16, "2 eV": 25, "3 eV": 13, "5 eV": 4.7}, "plasmonic_quality_−ε1/ε2_at_633_nm": 0.3, "colour_CIELAB": {"L*": 83, "a*": 0, "b*": 10, "C*": 10}, "sunlight_absorbed_by_an_opaque_piece_percent": 37, "daylight_through_a_10_nm_film_percent": 23, "width_of_hyperbolic_range_eV": 0.34, "absorption_of_a_small_sphere_in_water_um2_per_um3": {"400 to 700 nm": 18, "700 to 1350 nm": 5.3}, "mean_interband_ε2_from_800_to_2500_nm": 11}, "structure": {"cell": {"a": 4.746, "c": 3.803}, "sites": [["Ca", "1a", 0, 0, 0], ["In", "1d", "1/3", "2/3", 0.5], ["Al", "1f", "2/3", "1/3", 0.5]], "relaxed_in": "r²SCAN", "starting_structure": "a calculated one from the Alexandria database"}, "ground_state": {"method": "r²SCAN", "program": "dft", "energy_above_hull_meV_per_atom": 89, "magnetic_order": "none"}, "notes_on_the_results": {"notes": ["The free electrons' plasma energy is 5.64 eV (4.9 across c and 6.8 along c). The plasmon is given for light polarised along c, where the crystal conducts best. That polarisation's ε₁ first rises through zero at 4.57 eV, but with an ε₂ of 3.6 that is too damped to count as a plasmon. With such a loss a zero counts only if its width is under a fifth of its energy, and this one's width is 1.10 eV. The lowest zero that is sharp, or has little loss, is the plasmon at 12.24 eV.", "Up to 8 eV, the mean ε₂ of the transitions between bands has local peaks of 47 at 0.4 eV, 33 at 1.8 eV and 15 at 3.2 eV. For light polarised along c, the ε₂ of the transitions between bands is already over 1 at 0.3 eV, the lowest energy that is looked at, so no onset is given. A clear window, in which it stays under 1 just above the plasmon, is looked for only where the plasmon lies under 5 eV.", "At 633 nm, depending on the polarisation, it reflects 66% across c and 72% along c, a contrast of 7 points by the unrounded values.", "Between 0.5 and 5 eV, a small sphere of it in water absorbs with its most prominent peak at 0.98 eV, where its cross-section for each volume is 13 μm² per μm³ and ε is −3.3 + 5.3i for the polarisation that absorbs most. By 5 eV that cross-section has risen further, to 104. The sphere's plasmon needs ε₁ near −3.5 and a small ε₂.", "From 1.12 eV to 1.46 eV the crystal is hyperbolic: ε₁ is negative for one polarisation and positive for another, and in both larger in size than ε₂. The loss matters least at 1.32 eV, where ε is 17 + 11i across c and −21 + 5.0i along c. Its lower end is set by the positive ε₁, and just beyond it ε is 6.0 + 6.4i across c. Its upper end is set by the negative ε₁, and just beyond it ε is −7.7 + 8.2i along c."]}, "run_times": {"this_property": ["r²SCAN single point with independent-particle optics (3 atoms, 972 k-points, 41 bands, k·p interpolation between the k-points): 30 s on 4 vCPUs (Intel Xeon)."]}}